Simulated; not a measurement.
{"formula": "K2LiAlP2", "space_group": "Ibam", "property": "point defect", "of": {"defect": "Tm on Li's site"}, "method": {"name": "HSE06 supercell at one k-point, with the atoms held where r²SCAN left them after a search in PBEsol, and corrected for its size, with the 4f electrons of Tm held in the core, as many as Tm³⁺ has", "program": "VASP 6.6.1, with our DFT code for the band gap and the permittivities, our DFT code for the search for higher spins, and pydefect 0.10.1 for the correction", "known_error": "This sort of defect wasn't checked systematically, but donors' levels deeper than 0.1 eV were 0.3 eV from measured ones on average, and anion vacancies' 0.5 eV; any level at which the 4f shell of Tm gains or loses an electron is missing, and so is any charge that needs one."}, "notes": ["Charges from +2 to −4 were calculated, in a supercell of 60 atoms whose images lie 12.1 Å apart. There, at one mean-value k-point, away from Γ, VASP relaxed 30 defect structures with PBEsol, and then, with r²SCAN, the best at each charge that the defect held. A relaxation stops, often at its first step in the second functional, once it is predicted to gain under 4 meV more in the first or 8 meV in the second, and that gain is counted. One that runs out of steps may have up to 50 meV left. The size correction (after Kumagai and Oba) uses a static permittivity of 8.3 to 11.1 by axis.", "The 4f electrons of Tm are held in the core, so any band edge, level or trapping that they would bring is left out.", "Only the nearest neighbours are listed, so longer bonds may be left out.", "The remaining notes are on the crystal's structure and ground state.", "The gap in r²SCAN is typically 20 to 30% too narrow, by our tests."], "caution": "Some of these results are doubtful; see the notes after them.", "structure": {"cell": {"a": 6.145, "b": 14.741, "c": 6.092}, "sites": [["K", "8j", 0.2265, 0.1741, 0], ["Li", "4a", 0, 0, 0.25], ["Al", "4b", 0.5, 0, 0.25], ["P", "8j", 0.2207, 0.4114, 0]], "relaxed_in": "r²SCAN", "starting_structure": "a calculated one from the Materials Project"}, "values": {"host_band_gap_eV": 2.64, "stable_charges": [2, 1, 0], "transition_levels": [{"charges": "+2/+1", "above_valence_band_eV": 1.62, "below_conduction_band_eV": 1.02}, {"charges": "+1/0", "above_valence_band_eV": 2.32, "below_conduction_band_eV": 0.32}]}, "ground_state": {"method": "r²SCAN", "program": "our DFT code", "energy_above_hull_meV_per_atom": 0, "magnetic_order": "none"}, "notes_on_the_results": {"notes": ["VASP then ran HSE06 on four of the defect's structures and on the perfect cell, with the atoms held. Those are the states that were stable in r²SCAN or might become so, and the hybrid hasn't tested any other charge. The valence-band top is the perfect cell's highest level, moved by r²SCAN's step from its k-point to the true top, and the gap of 2.6 eV is HSE06's by our DFT code.", "As the Fermi level rises through the gap, the defect's charge goes from +2 to +1, then 0. (+2/+1) lies 1.62 eV above the valence-band top and 1.02 eV below the conduction-band bottom. (+1/0) lies 2.32 eV above the valence-band top and 0.32 eV below the conduction-band bottom. No negative state was found to be stable in the gap (though the crossing (0/−1) lies only 0.10 eV inside the conduction band).", "Counting from the valence-band top, the study from r²SCAN's energies, in the same gap, has (+2/+1) at 1.62 eV; (+1/0) at 2.35 eV.", "At a charge of +2, it has 4 P at 2.64 Å, 2 Al at 3.16 Å and 2 Li at 3.18 Å, where Li had 4 P at 2.64 Å, 2 Li at 3.05 Å and 2 Al at 3.07 Å. At a charge of +1, with one unpaired electron and 52% of the atoms' spin on one Tm, it has 4 P at 2.66 Å, 2 Al at 3.15 Å and 2 Li at 3.19 Å, where Li had 4 P at 2.64 Å, 2 Li at 3.05 Å and 2 Al at 3.07 Å. At a charge of 0, it has 4 P at 2.65 to 2.68 Å, 2 Al at 3.12 Å and 2 Li at 3.20 Å, where Li had 4 P at 2.64 Å, 2 Li at 3.05 Å and 2 Al at 3.07 Å.", "Where a closed shell's last filled and first empty orbitals lay close in energy and were at least partly localised, our DFT code relaxed it in r²SCAN both without spin and as a triplet. For the charge of 0, where they lay 0.29 eV apart, the triplet lies 0.11 eV higher than the closed shell once the spread carriers have moved with the band edges (0.05 eV higher before). So the spin at 0 is unsure in r²SCAN. Our DFT code then ran HSE06 on both spins, each held at its own structure in r²SCAN. In HSE06 the triplet at 0 is 0.04 eV higher than the closed shell. That is too near for HSE06 to settle the spin. No state with opposed spins and no net moment was sought.", "HSE06 often makes so wide a gap too narrow, by a few tenths of an eV or, in the widest, by over 2 eV, so levels may lie further from one edge or both than is given, and one just inside the true gap may be missed."]}, "run_times": {"this_property": ["Our DFT code, r²SCAN single point (12 atoms, 32 k-points): 4 s on 4 vCPUs (AMD EPYC).", "Our DFT code, HSE06 single point with band energies (12 atoms, 32 k-points, bands at 8 k-points): 2.7 min on 16 vCPUs (Intel Xeon).", "Our DFT code, r²SCAN single point with band energies (12 atoms, 64 k-points, bands at 4 k-points): 10 s on 4 vCPUs (Intel Xeon).", "Our DFT code, r²SCAN DFPT Γ-point phonons, permittivity and Born charges with their ground state (12 atoms, 64 k-points, further k-points of its own for the field's response): 33 s on 4 vCPUs (AMD EPYC).", "pydefect, finite-size charge corrections, 36 runs: 1 to 3 s each on 4 vCPUs, summing to 84 s.", "Our DFT code, r²SCAN relaxation of a supercell's atoms, to compare its spins, 2 runs (60 atoms, 1 k-point): 36 s (2 steps) and 5.9 min (spin-polarised, 3 steps) on 4 vCPUs (Intel Xeon).", "Our DFT code, HSE06 single point of a supercell, to compare its spins, 2 runs (60 atoms, 1 k-point): 89 s and 2.5 min (spin-polarised) on 4 vCPUs (Intel Xeon).", "Its runs, timed or not, include those on the perfect crystal, and the semilocal search for the defect's structures."]}}